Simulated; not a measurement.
{"formula": "Bi2Sn3Te6", "space_group": "R3m", "property": "Bader charges", "method": {"name": "r²SCAN+rVV10, with Bader's analysis of the density", "program": "our DFT code", "known_error": "In our tests on over 100 crystals, our DFT code's and VASP's mean charges of an element differed by 0.01 e in the median, and by about 0.3 e at most, in perchlorates, where our DFT code's match a calculation with all the electrons."}, "notes": ["Sites are numbered by element in the order of the structure's list, and are given only where an element's atoms differ by 0.05 e or more.", "A Bader charge is not an oxidation state: in a salt it's usually smaller, and in an alloy it also counts how the atoms share the space.", "Our own script averages the atoms' charges, and gives any maximum of the density on a bond between two like atoms of a non-metal or metalloid to those atoms.", "Electrons between the atoms, as in an electride, count as an atom's unless the density has a maximum there.", "The values leave out spin–orbit coupling."], "caution": "The crystal's structure or ground state is in some doubt; see the notes after the results.", "structure": {"cell": {"a": 4.404, "c": 66.009}, "sites": [["Bi", "3a", 0, 0, 0], ["Bi", "3a", 0, 0, 0.2721], ["Sn", "3a", 0, 0, 0.4535], ["Sn", "3a", 0, 0, 0.5444], ["Sn", "3a", 0, 0, 0.7275], ["Te", "3a", 0, 0, 0.0846], ["Te", "3a", 0, 0, 0.188], ["Te", "3a", 0, 0, 0.3598], ["Te", "3a", 0, 0, 0.6365], ["Te", "3a", 0, 0, 0.8101], ["Te", "3a", 0, 0, 0.9128]], "relaxed_in": "r²SCAN+rVV10", "starting_structure": "a calculated one from the Alexandria database"}, "values": {"mean_charges_e": {"Bi": 0.7, "Sn": 0.61, "Te": -0.54}, "charges_of_unlike_sites_e": {"Te1": -0.58, "Te2": -0.49, "Te3": -0.51, "Te4": -0.63, "Te5": -0.53, "Te6": -0.47}, "mean_basin_volumes_Å3": {"Bi": 27.8, "Sn": 27.2, "Te": 38.8}}, "ground_state": {"method": "r²SCAN+rVV10", "program": "our DFT code", "energy_above_hull_meV_per_atom": 30, "magnetic_order": "none"}, "notes_on_the_results": {"notes": ["The remaining notes are on the crystal's structure and ground state.", "Another structure of this formula, one built by analogy with a form of Pb₃Bi₂Te₆, in space group R-3m, lies 27 meV per atom below the crystal.", "The ground state's bands, in r²SCAN+rVV10, touch or overlap only slightly, and that functional can close a real gap."]}, "run_times": {"this_property": ["Our DFT code, r²SCAN+rVV10 single point with Bader charges (11 atoms, 242 k-points): 32 s on 16 vCPUs (AMD EPYC)."]}}